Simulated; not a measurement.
{"formula": "Sc3CSb", "space_group": "Cmcm", "property": "Mössbauer parameters", "of": {"nucleus": "121Sb"}, "method": {"name": "r²SCAN", "program": "dft", "known_error": "In our tests its isomer shifts missed 16 measured ones by 0.5 mm/s on average, and its quadrupole couplings missed 83 measured ones of various elements, three of them Sb's, by 10% in the median."}, "notes": ["The parameters are for atoms at rest. Velocities are for the γ ray of 37.13 keV. The coupling is eQVzz, for the ground level's tabulated quadrupole moment Q of −543 mb (Stone, IAEA, INDC(NDS)-0833, 2021).", "The isomer shift is against InSb, from the density at the nucleus by a straight line that is fitted to the measured shifts of 16 sites. In our tests that line put InSb itself at +0.47 mm/s, and not at zero. How well it ranks similar crystals hasn't been tested.", "Spin–orbit coupling is left out, which can move the gradients at and beside Sb. In our tests it moved some heavy elements' by next to nothing, and Bi's in Bi₂Se₃ by over half."], "structure": {"cell": {"a": 3.512, "b": 11.98, "c": 9.037}, "sites": [["Sc", "4c", 0, 0.036, 0.25], ["Sc", "8f", 0, 0.38, 0.0402], ["C", "4a", 0, 0, 0], ["Sb", "4c", 0, 0.7484, 0.25]], "relaxed_in": "r²SCAN", "starting_structure": "a calculated one from the Open Quantum Materials Database"}, "values": {"sites": {"Sb": {"isomer_shift_mm_per_s": 1.15, "quadrupole_coupling_mm_per_s": -6.14, "Vzz_1e21_V_per_m2": 14.0, "asymmetry": 0.49, "Vzz_axis": "along a"}}}, "ground_state": {"method": "r²SCAN", "program": "dft", "energy_above_hull_meV_per_atom": 35, "magnetic_order": "none"}, "notes_on_the_results": {"notes": ["By Löwdin's projections, Sb's valence shell holds 1.60 s and 4.00 p electrons, of which the p orbital along the axis of Vzz holds 1.22 electrons, and the two across it 1.39 each on average. These counts move charge from anions to cations, so they compare only between sites with like neighbours, and to about 0.03 electron. In our tests an imbalance of under 0.2 electron followed the gradient poorly. In a few test crystals an s electron was worth about −19 mm/s of shift, and a p electron +1.", "The remaining notes are on the crystal's structure and ground state.", "The crystal lies 35 meV per atom above another structure of this formula, one from OQMD in space group Pm-3m."]}, "run_times": {"this_property": ["r²SCAN single point with electric field gradients, 2 runs (10 atoms): 21 s (1,080 k-points) and 38 s (2,304 k-points) on 16 vCPUs (Intel Xeon).", "r²SCAN single point (10 atoms, 450 k-points): 63 s on 4 vCPUs (Intel Xeon).", "Together these used 20 vCPU-minutes."]}}